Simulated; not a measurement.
{"formula": "CoRh6Ir5", "space_group": "Immm", "property": "magnetic ground state among collinear orders", "method": {"name": "r²SCAN", "program": "dft", "known_error": "On metals of V to Ni other than oxides and halides in our tests, it told rightly whether a magnet has a net moment or is an antiferromagnet in 82 of 96, made strong magnets' net moments 14% too large on average, and gave moments to 13 of 22 that have no magnetic order. Its competing phases and elements may have used any of our builds. Put on one zero, their energies agreed within 0.13 meV per atom in nine of ten, but about one magnetic run in fifty ended in another state."}, "notes": ["The moments are spins alone, and a site's is that within a sphere whose radius is about 0.4 of its atom's shortest bond.", "A label such as Rh1 counts that element's sites, in the structure's order.", "The values with spin–orbit coupling rest on a further run, with no atom moved and the spins started along c. All the others leave it out.", "r²SCAN puts the magnetic metals Cr, Fe and Co too low in energy beside many of their compounds, so one that has been made can seem unstable, most of all where that element is among its competing phases.", "Plain r²SCAN's moments in the antiferromagnetic metals that we tested were about right where the measured ones are large, but 1 to 2 μB too high where those are about 2 μB or less. Plain r²SCAN also gives moments, small or large, to many metals that have no magnetic order."], "caution": "Some of these results are doubtful; see the notes after them.", "structure": {"cell": {"a": 3.794, "b": 7.633, "c": 11.381}, "sites": [["Co", "2a", 0, 0, 0], ["Rh", "4h", 0, 0.2514, 0.5], ["Rh", "8l", 0, 0.2485, 0.1653], ["Ir", "2d", 0.5, 0, 0.5], ["Ir", "4i", 0, 0, 0.3312], ["Ir", "4j", 0.5, 0, 0.1647]], "relaxed_in": "r²SCAN", "starting_structure": "a calculated one from the Alexandria database"}, "values": {"magnetic_order": "antiferromagnetic", "kind_of_order_is_decided_in_this_method": true, "net_moment_μB_per_formula_unit": 0.0, "site_moments_μB": {"Co": [2.09, -2.09], "Rh1": [0.1, -0.1], "Rh2": [0.06, -0.06], "Ir1": [0.14, -0.14], "Ir2": [0.03, -0.03], "Ir3": [0.19, -0.19]}, "with_spin_orbit": {"sizes_of_spin_moments_μB": {"Co": 2.06, "Ir": {"from": 0.04, "to": 0.16}}}, "without_it_on_the_same_k_points": {"sizes_of_spin_moments_μB": {"Co": 2.06, "Ir": {"from": 0.03, "to": 0.17}}}, "list_of_orders": [{"order": "the ground state's order (spins opposed in none of the Co–Co pairs at 3.79 Å and all at 7.11 Å)", "energy_meV_per_magnetic_atom": -18.2}, {"order": "spins opposed in none of the Co–Co pairs at 3.79 Å and half at 7.11 Å", "energy_meV_per_magnetic_atom": -6.2}, {"order": "parallel spins", "energy_meV_per_magnetic_atom": 0}, {"order": "spins opposed in all of the Co–Co pairs at 3.79 Å and half at 7.11 Å", "energy_meV_per_magnetic_atom": 23}]}, "ground_state": {"method": "r²SCAN", "program": "dft", "energy_above_hull_meV_per_atom": 25}, "notes_on_the_results": {"notes": ["By their coarse meshes of k-points, the list's energies can be several meV off.", "Spins are parallel out to 3.79 Å, and opposed in all of the Co–Co pairs at 7.11 Å and in none at 7.59 Å. The spins form alternating (001) layers, 5.7 Å apart.", "This is the lowest state found from five collinear starts. The list's distances and energies, per Co, are from rougher runs with fewer k-points, on the structure relaxed from parallel spins. With the two compared states relaxed and with the full k-points, this state lies 11.4 meV per Co below parallel spins. The list leaves out the state without moments, which lies at +413."]}}